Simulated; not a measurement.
{"formula": "C11H12N4", "space_group": "P-1", "property": "band gap", "method": {"name": "HSE06, without phonons or spin–orbit coupling, but for the values that name the coupling", "program": "dft", "known_error": ""}, "notes": ["HSE06's band edges were sought on its k-mesh, at points where the ground state's bands lie at or near their edges, and where its own levels pointed to a narrower gap. So a place that symmetry doesn't fix is usually taken from those bands, and is only rough.", "Coordinates of k are in the reciprocal axes of the conventional cell."], "structure": {"cell": {"a": 6.943, "b": 7.533, "c": 9.594, "alpha": 80.71, "beta": 85.61, "gamma": 85.59}, "sites": [["C", "2i", 0.1145, 0.242, 0.1387], ["C", "2i", 0.1506, 0.2934, -0.0071], ["C", "2i", 0.1525, 0.065, 0.2009], ["C", "2i", 0.2004, 0.5301, 0.5941], ["C", "2i", 0.2243, 0.1677, 0.9095], ["C", "2i", 0.2285, 0.937, 0.1177], ["C", "2i", 0.2648, 0.9886, 0.9708], ["C", "2i", 0.2768, 0.7507, 0.1771], ["C", "2i", 0.286, 0.4381, 0.4748], ["C", "2i", 0.3494, 0.2428, 0.5085], ["C", "2i", 0.3475, 0.8554, 0.8886], ["H", "2i", 0.0598, 0.3415, 0.2042], ["H", "2i", 0.0809, 0.4544, 0.6488], ["H", "2i", 0.1247, 0.4327, 0.9449], ["H", "2i", 0.1262, 0.0232, 0.3137], ["H", "2i", 0.1483, 0.6682, 0.5563], ["H", "2i", 0.2288, 0.166, 0.5605], ["H", "2i", 0.2532, 0.2067, 0.7966], ["H", "2i", 0.3095, 0.5307, 0.6707], ["H", "2i", 0.3783, 0.8904, 0.7753], ["H", "2i", 0.4003, 0.1899, 0.412], ["H", "2i", 0.4051, 0.5142, 0.1216], ["H", "2i", 0.4666, 0.2229, 0.5811], ["N", "2i", 0.2479, 0.6922, 0.3127], ["N", "2i", 0.3089, 0.5113, 0.3441], ["N", "2i", 0.3557, 0.6422, 0.0827], ["N", "2i", 0.3936, 0.6902, 0.9426]], "relaxed_in": "r²SCAN+rVV10", "starting_structure": "a measured one from the Crystallography Open Database"}, "values": {"band_gap_eV": 2.97, "gap_type": "indirect, but nearly direct", "valence_top_at": "near k = (0.23, 0.45, 0.11)", "conduction_bottom_at": "zone-boundary point k = (0.5, 0.5, 0)", "least_direct_gap_eV": 2.98, "least_direct_gap_at": "zone-boundary point k = (0.5, 0.5, 0)", "band_gap_with_spin_orbit_eV": 2.97}, "ground_state": {"method": "r²SCAN+rVV10", "program": "dft", "energy_above_hull_meV_per_atom": 234, "band_gap_eV": 2.21, "magnetic_order": "none"}, "notes_on_the_results": {"notes": ["At their nearest, the two edges' k-points lie 0.26 Å⁻¹ apart.", "Spin–orbit coupling doesn't change the gap in r²SCAN on this structure, and so is taken not to change HSE06's.", "The remaining notes are on the crystal's structure and ground state.", "Its volume ends 8% smaller than in the measured structure from which it began. The calculation leaves out thermal and zero-point expansion."]}, "run_times": {"this_property": ["HSE06 single point with band energies (54 atoms, 24 k-points, bands at 6 k-points): 28 s on 32 vCPUs (AMD EPYC).", "r²SCAN single point, 2 runs (54 atoms): 7 s (24 k-points) and 15 s (80 k-points) on 16 vCPUs (AMD EPYC).", "r²SCAN single point with band energies, 3 runs (54 atoms, 24 k-points): from 9 s (bands at 30 k-points) to 18 s (bands at 108 k-points) on 16 vCPUs (AMD EPYC), summing to 39 s.", "r²SCAN+SOC single point with band energies (54 atoms, 24 k-points, with a search for the band edges over many further k-points): 20 s on 16 vCPUs (AMD EPYC).", "Together these used 37 vCPU-minutes.", "Of these, the runs added for a study of the band edges with spin–orbit coupling (methods run: r²SCAN, r²SCAN+SOC) used 22 vCPU-minutes.", "A calculation may also rest on runs that weren't added for it."]}}